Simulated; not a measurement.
{"formula": "MgHgCd2Se4", "space_group": "I-42m", "property": "Seebeck coefficient against doping and temperature", "of": {"carriers": "holes"}, "method": {"name": "Boltzmann equation at a constant relaxation time, on HSE06's bands with spin–orbit coupling, as our own script fitted them to its levels and r²SCAN's", "program": "The DFT code and BoltzTraP2 26.3.1"}, "notes": ["BoltzTraP2 interpolated the bands from 114 k-points that symmetry leaves distinct, and misses further points near the edges by about 1 meV.", "Each mass is that of one parabolic band with as many holes and the same conductivity or Seebeck coefficient.", "The values without an axis are for grains of all orientations side by side.", "While one sign of carrier conducts, the coefficient depends on how the relaxation time changes with energy, and not on its length. The second set of values has scattering in proportion to the density of states, which in doped crystals missed measurements by more, nearly always falling short, and sometimes had the wrong sign.", "Doping only moves the Fermi level in the static crystal's bands, which is crude at 10²¹ per cm³. Phonon drag and polarons are left out, and whether the crystal can be so doped or so heated isn't calculated.", "The remaining notes are on the crystal's structure and ground state.", "Without spin–orbit coupling, a narrow gap in r²SCAN+rVV10 of a compound of Sb, Te, Hg or Tl can be too wide as well as too narrow.", "With spin–orbit coupling a gap in r²SCAN+rVV10 is usually too narrow, so it needn't be nearer the real one than the gap without."], "caution": "Some of these results are doubtful; see the notes after them.", "values": {"net_doping_per_cm3": [1e+18, 1e+19, 1e+20, 1e+21], "seebeck_coefficient_microvolt_per_K": {"300 K": [518, 322, 146, 49], "600 K": [622, 425, 236, 96], "900 K": [688, 490, 297, 135]}, "seebeck_coefficient_with_scattering_by_density_of_states_microvolt_per_K": {"300 K": [455, 262, 96, 18], "600 K": [553, 356, 170, 41], "900 K": [609, 413, 221, 67]}, "seebeck_coefficient_by_axis_microvolt_per_K": {"a": {"300 K": [518, 322, 146, 49], "600 K": [622, 424, 235, 95], "900 K": [687, 489, 296, 134]}, "c": {"300 K": [518, 323, 146, 49], "600 K": [623, 425, 236, 97], "900 K": [690, 492, 299, 139]}}, "conductivity_over_relaxation_time_1e18_per_ohm_m_s": {"300 K": [0.034, 0.34, 3.3, 27], "600 K": [0.031, 0.31, 3.0, 27], "900 K": [0.029, 0.29, 2.8, 25]}, "conductivity_over_relaxation_time_by_axis_1e18_per_ohm_m_s": {"a": {"300 K": [0.034, 0.33, 3.2, 27], "600 K": [0.031, 0.31, 3.0, 26], "900 K": [0.028, 0.28, 2.8, 25]}, "c": {"300 K": [0.035, 0.35, 3.4, 28], "600 K": [0.032, 0.32, 3.1, 28], "900 K": [0.03, 0.3, 2.9, 27]}}, "undoped_seebeck_coefficient_microvolt_per_K": {"900 K": -606}, "undoped_seebeck_coefficient_with_scattering_by_density_of_states_microvolt_per_K": {"900 K": -828}, "undoped_seebeck_coefficient_by_axis_microvolt_per_K": {"a": {"900 K": -613}, "c": {"900 K": -591}}, "undoped_conductivity_over_relaxation_time_1e18_per_ohm_m_s": {"900 K": 0.0005}, "undoped_conductivity_over_relaxation_time_by_axis_1e18_per_ohm_m_s": {"a": {"900 K": 0.0005}, "c": {"900 K": 0.00049}}, "undoped_carriers_of_each_sign_per_cm3": {"900 K": 2400000000000000.0}, "fermi_level_below_the_valence_band_top_eV": {"300 K": [-0.09, -0.03, 0.06, 0.25], "600 K": [-0.24, -0.12, 0.02, 0.23], "900 K": [-0.41, -0.23, -0.05, 0.21]}, "conductivity_mass_in_electron_masses": {"300 K": [0.83, 0.83, 0.86, 1.0], "600 K": [0.9, 0.91, 0.93, 1.1], "900 K": [0.98, 0.98, 1.0, 1.1]}, "seebeck_mass_in_electron_masses": {"300 K": [1.2, 1.2, 1.3, 1.6], "600 K": [1.4, 1.4, 1.4, 1.7], "900 K": [1.5, 1.5, 1.5, 1.8]}, "highest_power_factor_over_relaxation_time_1e10_W_per_m_K2_s": {"300 K": 7.1, "600 K": 24, "900 K": 46}, "doping_at_that_power_factor_per_cm3": {"300 K": 2e+20, "600 K": 1e+21, "900 K": 1e+21}, "seebeck_coefficient_at_that_power_factor_microvolt_per_K": {"300 K": 114, "600 K": 96, "900 K": 135}, "with_a_coefficient_of_at_least_100_microvolt_per_K": {"highest_power_factor_over_relaxation_time_1e10_W_per_m_K2_s": {"600 K": 24}, "doping_at_that_power_factor_per_cm3": {"600 K": 9e+20}, "seebeck_coefficient_at_that_power_factor_microvolt_per_K": {"600 K": 101}}, "gap_of_these_bands_eV": 1.5}, "structure": {"cell": {"a": 6.058, "c": 12.167}, "sites": [["Mg", "2a", 0, 0, 0], ["Hg", "2b", 0, 0, 0.5], ["Cd", "4d", 0, 0.5, 0.25], ["Se", "8i", 0.2424, 0.2424, 0.1233]], "relaxed_in": "r²SCAN+rVV10", "starting_structure": "a calculated one from the Alexandria database"}, "ground_state": {"method": "r²SCAN+rVV10", "program": "dft", "energy_above_hull_meV_per_atom": 18, "magnetic_order": "none"}, "notes_on_the_results": {"notes": ["The bands are r²SCAN's, corrected by a fit to HSE06's own levels at 35 k-points. Near the edges the fit misses a point that is left out of it by about 2 meV, on average.", "The bands have a gap of 1.50 eV, against a gap of 1.06 eV in r²SCAN with spin–orbit coupling.", "Within 0.3 eV of their top, the valence bands have maxima at Γ (one valley, shared by 2 bands).", "The undoped values hang on the gap, and the coefficient above all on the assumption that electrons and holes have the same relaxation time. At 900 K they hold only for a perfect crystal, since a real one's defects can outnumber so few carriers. At 900 K the coefficient can be tens of μV/K off, since the sums count no state over 18 kT from the Fermi level. At 300 and 600 K the gap is too wide for the sums to give them.", "The highest power factor is sought among the dopings of 10¹⁷ to 10²¹ per cm³ that give the coefficient the carriers' own sign, and leave the Fermi level within 0.5 eV of the gap. At 600 and 900 K it is still rising at one of those limits. At 600 K its coefficient is under 100 μV/K in size, so the carriers' own conduction of heat would leave a poor thermoelectric."], "on_the_method": {"known_error": "In our only tests with gaps over 1 eV in r²SCAN, on three oxides and TiCoSb, whose gaps reach 2.2 eV, it fell short of all 14 measured coefficients, typically by a third."}}, "run_times": {"this_property": ["r²SCAN single point, 2 runs (8 atoms): 9 s (75 k-points) and 14 s (200 k-points) on 4 vCPUs (AMD EPYC).", "r²SCAN single point with band energies, 2 runs (8 atoms, 75 k-points): 12 s (bands at 3 k-points) and 16 s (bands at 49 k-points) on 4 vCPUs (AMD EPYC).", "r²SCAN+SOC single point with band energies, 5 runs (8 atoms, 75 k-points): from 9 s (bands at 12 k-points) to 34 s (bands at 64 k-points) on 16 vCPUs (AMD EPYC), summing to 93 s.", "r²SCAN+SOC single point with band energies (8 atoms, 75 k-points, bands at 5 k-points): 37 s on 4 vCPUs (AMD EPYC).", "Gaussian-process model of a hybrid's correction to the bands, 3 runs: 2 s each on 4 vCPUs (AMD EPYC), summing to 6 s.", "HSE06+SOC single point with band energies, 2 runs (8 atoms, 16 k-points, light settings): 3.0 min (bands at 12 k-points) and 4.2 min (bands at 18 k-points) on 16 vCPUs (AMD EPYC).", "BoltzTraP2, band interpolation and Boltzmann transport (8 atoms, 12 bands, 114 irreducible k-points): 8 s on 4 vCPUs (AMD EPYC).", "BoltzTraP2, band interpolation and search for valleys (8 atoms, 12 bands, 114 irreducible k-points): 8 s on 4 vCPUs (AMD EPYC).", "Together these used 2.5 vCPU-hours."]}}